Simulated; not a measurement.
{"formula": "KNaSnS2", "space_group": "C2/m", "property": "effective masses", "method": {"name": "r²SCAN+rVV10 without spin–orbit coupling or phonons, as the bare bands' conductivity masses, averaged over each edge's carriers at 300 K", "program": "The DFT code and BoltzTraP2 26.3.1", "known_error": "We have no test on bands as narrow as its holes', whose masses depend strongly on the functional, and whose real carriers often hop as small polarons, while in our tests the electrons' masses of 12 semiconductors were 8% off HSE06's."}, "notes": ["The layers lie in the bc plane.", "A carrier's mass is the harmonic mean over directions.", "The distance to the next band is the least at one k-point, among the states within 0.1 eV of the edge.", "Coordinates of k are in the reciprocal axes of the conventional cell.", "The remaining notes are on the crystal's structure and ground state.", "The gap in r²SCAN+rVV10 is typically 20 to 30% too narrow, by our tests."], "caution": "The crystal's structure or ground state is in some doubt; see the notes after the results.", "structure": {"cell": {"a": 20.026, "b": 3.94, "c": 7.206, "beta": 103.07}, "sites": [["K", "4i", 0.0678, 0, 0.2871], ["Na", "4i", 0.2507, 0, 0.7324], ["Sn", "4i", 0.4017, 0, 0.2048], ["S", "4i", 0.161, 0, 0.9978], ["S", "4i", 0.3381, 0, 0.4555]], "relaxed_in": "r²SCAN+rVV10", "starting_structure": "a calculated one from the Alexandria database"}, "values": {"electron_mass_mₑ": 0.64, "electron_masses_by_direction_mₑ": {"along b": 0.28, "at 14° from c": 1.4, "at 14° from the normal to the bc plane": 2.5}, "electron_mass_within_layers_mₑ": 0.47, "electron_density_of_states_mass_mₑ": 0.88, "effective_density_of_conduction_states_at_300_K_per_cm3": 2.1e+19, "conduction_bottom_at": "Γ", "distance_to_the_next_conduction_band_eV": 0.33, "hole_mass_mₑ": 3.4, "hole_masses_by_direction_mₑ": {"at 4° from c": 1.9, "along b": 3.9, "at 4° from the normal to the bc plane": 12}, "hole_mass_within_layers_mₑ": 2.5, "hole_density_of_states_mass_mₑ": 5.0, "effective_density_of_valence_states_at_300_K_per_cm3": 2.8e+20, "valence_top_at": "near k = (0.49, 0.01, 0.04)", "distance_to_the_next_valence_band_eV": 0.07}, "ground_state": {"method": "r²SCAN+rVV10", "program": "dft", "energy_above_hull_meV_per_atom": 59, "magnetic_order": "none"}, "notes_on_the_results": {"notes": ["The remaining notes are on the crystal's structure and ground state.", "The crystal's relaxation moved far from the starting structure."]}, "run_times": {"this_property": ["r²SCAN+rVV10 single point with band energies, 6 runs (10 atoms, 36 k-points): from 6 s (bands at 64 k-points) to 13 s (bands at 320 k-points) on 16 vCPUs (Intel Xeon), summing to 50 s.", "r²SCAN+rVV10 single point with band energies (10 atoms, 36 k-points, bands at 1 k-point): 8 s on 4 vCPUs (Intel Xeon).", "BoltzTraP2, band interpolation and Boltzmann transport (10 atoms, 5 bands, 642 irreducible k-points): 21 s on 4 vCPUs (AMD EPYC).", "Together these used 15 vCPU-minutes."]}}